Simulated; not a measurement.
{"material": "amorphous B₅₂Si₃₅Ca₁₃ oxide", "family": "silicate glasses and oxynitrides", "design": {"base": "B", "second": "Ca", "second_percent": 13, "third": "Si", "third_percent": 35, "fourth": null, "fourth_percent": 0, "nitrogen": 0}, "nominal_atomic_percent": {"B": 19.92, "Ca": 4.98, "O": 61.69, "Si": 13.41}, "method": "The learned potential PET-MAD-S 1.6 cooled 6 melts of about 100 atoms (starting temperature 3800 to 4500 K) at 100 to 120 K/ps, with its pressure corrected to DFT's, to 45% of their starting temperature, and then to 300 K in a few ps. r²SCAN+rVV10 then relaxed each glass's atoms and volume at 0 K. Springs kept the hot anions from pairing. So fast a quench leaves more disorder than a real glass has, and the composition may really crystallise or unmix. VASP then calculated the cells in r²SCAN+rVV10 at one k-point, without spin. A cell counts as relaxed if no force is over 0.15 eV/Å. A learned potential proposes how the ions follow a strain or a field, and directions in which it slides are pinned. That can leave one cell's modulus a fifth too high. The moduli are Voigt's averages, an upper bound. Neighbours are counted within 1.32 times the cation's usual distance to its three nearest anions, and their means are over the cations. The mean bond length averages each kind of bond's median. The formation energy is from the elements' crystals and molecules, whose runs had their own cutoff and k-meshes, with no correction. The electrons' responses are plain r²SCAN's. The spectrum is of independent electrons on a finer mesh, with the empty bands raised by HSE06's shift. Tauc's line is fitted where α is 30,000 to 200,000 per cm, and no gap is given where it ends well below the cells' lowest transitions. The index is at 633 nm, from ε∞ in a finite field, with that spectrum's dispersion.", "check_against_measurements": {"summary": "Against measurements on dense films and bulk glasses of oxides and oxynitrides, this method's mean error, and its root-mean-square error in a change, were: density 1% low and 5% (45 cases); Young's modulus 18% low and 21% (29 cases); index 1% high and 3% (34 cases); dielectric constant κ 3% low and 37% (76 cases); Tauc gap 13% low and 23% (31 cases, and 1 with no value). Over amorphous materials of all sorts, they were 1% high and 2% for 50 bond lengths, and 1% high and 13% for 53 coordination numbers. No formation energy or thermal conductivity was compared.", "properties": {"density": {"bar": "met", "least_change_taken_as_resolved": "12%"}, "Young's modulus": {"bar": "missed, with an error in a change of 21% (23% among films), against a bar of 11% and 64% for predicting no change", "least_change_taken_as_resolved": "26%"}, "refractive index": {"bar": "missed, with an error in a change of 4.1% among films, against a bar of 3.5% and 19% for predicting no change", "least_change_taken_as_resolved": "7%"}, "dielectric constant κ": {"bar": "missed, with an error in a change of 37% (45% among films), against a bar of 15% and 90% for predicting no change", "least_change_taken_as_resolved": "57%"}, "Tauc gap": {"bar": "missed, with an error in a change of 23%, against a bar of 9% and 39% for predicting no change", "least_change_taken_as_resolved": "26%"}, "mean bond length": {"bar": "missed, with an error in a change of 2.7% among films, against a bar of 2% and 22% for predicting no change", "least_change_taken_as_resolved": "4%"}, "mean coordination number": {"bar": "missed, with an error in a change of 13% (15% among films), against a bar of 10% and 69% for predicting no change", "least_change_taken_as_resolved": "17%"}}}, "density_g_per_cm3": {"mean": 2.196, "standard_error": 0.04, "cells": 6}, "youngs_modulus_gpa": {"mean": 44.784, "standard_error": 3.222, "cells": 6}, "refractive_index": {"mean": 1.511, "standard_error": 0.012, "cells": 4}, "static_dielectric_constant": {"mean": 4.853, "standard_error": 0.182, "cells": 4}, "tauc_gap_ev": {"mean": 7.231, "standard_error": 0.105, "cells": 4}, "mean_coordination": {"mean": 3.844, "standard_error": 0.018, "cells": 6}, "mean_bond_length_angstrom": {"mean": 1.691, "standard_error": 0.005, "cells": 6}, "formation_energy_ev_per_atom": {"mean": -2.797, "standard_error": 0.006, "cells": 6}, "reuss_lower_bound_on_youngs_modulus_gpa": 37.088, "neighbours": {"B": {"O": {"number": 3.092, "median_distance_angstrom": 1.376}}, "Ca": {"O": {"number": 6.367, "median_distance_angstrom": 2.423}}, "O": {"B": {"number": 0.997, "median_distance_angstrom": 1.376}, "Ca": {"number": 0.513, "median_distance_angstrom": 2.423}, "Si": {"number": 0.876, "median_distance_angstrom": 1.621}}, "Si": {"O": {"number": 4.025, "median_distance_angstrom": 1.621}}}, "spectrum": {"note": "Near and below the gap it includes the defect states that so fast a quench leaves.", "photon_energy_ev": [6.2, 6.7, 7.2, 7.7, 8.2, 8.7, 9.2, 9.7, 10.2], "epsilon_2": [0.001, 0.012, 0.038, 0.097, 0.238, 0.5, 0.94, 1.496, 1.845]}, "notes_on_the_results": {"remarks": ["HSE06's highest filled and lowest empty levels at Γ, which may be a defect's, lie 5.88, 6.05, 6.39, 6.08 eV apart in the cells. It puts the six levels on each side of the gap 1.17 eV further apart, on average, than r²SCAN does.", "Tauc's line is fitted to the cells' mean r²SCAN spectrum of independent electrons, raised by that much, where α is 30,000 to 200,000 cm⁻¹. α first reaches 10,000 cm⁻¹ at 7.35 eV and 100,000 cm⁻¹ at 8.60 eV.", "The cells' own indices are 1.491, 1.529, 1.489, 1.536, and those cells' mean density is 2.217 g/cm³."]}, "run_times": ["melt and quench on the learned potential PET-MAD-S 1.6 (with VASP's single points, to correct its pressure), 6 runs (99 to 102 atoms): 4,063 to 9,355 s each on 4 vCPUs (AMD EPYC, Intel Xeon).", "r²SCAN+rVV10 relaxation in VASP, 6 runs (99 to 102 atoms): 268 to 729 s each on 16 vCPUs (AMD EPYC, Intel Xeon).", "r²SCAN response to a field in VASP, 4 runs (99 to 102 atoms): 956 to 4,206 s each on 16 vCPUs (AMD EPYC, Intel Xeon).", "r²SCAN response to a field in VASP (again, by damped steps, as the Born charges had missed their sum rule), 3 runs (99 to 102 atoms): 1,601 to 2,351 s each on 16 vCPUs (AMD EPYC).", "r²SCAN+rVV10 force constants in VASP, 4 runs (99 to 102 atoms): 480 to 753 s each on 16 vCPUs (AMD EPYC, Intel Xeon).", "r²SCAN+rVV10 elastic constants in VASP, 6 runs (99 to 102 atoms): 873 to 1,437 s each on 16 vCPUs (AMD EPYC, Intel Xeon).", "HSE06 levels in VASP, 4 runs (99 to 102 atoms): 117 to 171 s each on 16 vCPUs (AMD EPYC, Intel Xeon).", "r²SCAN optical spectrum in VASP, 4 runs (99 to 102 atoms): 412 to 779 s each on 16 vCPUs (AMD EPYC)."]}